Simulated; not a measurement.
{"formula": "Bi3ScTi3O12", "space_group": "Pc", "property": "refractive index and optical absorption", "method": {"name": "r²SCAN with spin–orbit coupling, by independent particles, with the shift that would give HSE06's gap without the coupling, and without excitons, local fields or phonons", "program": "dft", "known_error": "In our tests it missed 15 measured gaps of compounds of Tl, Pb or Bi by 0.4 eV on average, mostly too low, and eight refractive indices were 4% too high."}, "notes": ["Each transition is smeared by 0.1 eV, which limits how well an onset is placed.", "The onsets share the error of HSE06's gap. In our tests on 25 oxides of early transition metals to which it gave 2 to 4 eV, HSE06 missed the measured gap, mostly an edge of absorption, by 0.4 eV on average, and was usually too wide."], "structure": {"cell": {"a": 16.741, "b": 5.274, "c": 5.402, "beta": 98.08}, "sites": [["Bi", "2a", 0, 0.2319, 0], ["Bi", "2a", 0.1568, 0.2664, 0.5641], ["Bi", "2a", 0.4557, 0.252, 0.7017], ["Sc", "2a", 0.7243, 0.2527, 0.8645], ["Ti", "2a", 0.3254, 0.2511, 0.0946], ["Ti", "2a", 0.5934, 0.2506, 0.224], ["Ti", "2a", 0.8322, 0.257, 0.3633], ["O", "2a", 0.0785, 0.0067, 0.765], ["O", "2a", 0.0809, 0.4937, 0.2697], ["O", "2a", 0.2207, 0.2968, 0.0505], ["O", "2a", 0.3409, 0.0486, 0.7925], ["O", "2a", 0.363, 0.4681, 0.3797], ["O", "2a", 0.4785, 0.1642, 0.1183], ["O", "2a", 0.5678, 0.4573, 0.4683], ["O", "2a", 0.62, 0.0557, 0.8953], ["O", "2a", 0.7046, 0.3754, 0.2333], ["O", "2a", 0.788, 0.0472, 0.6144], ["O", "2a", 0.835, 0.4324, 0.0331], ["O", "2a", 0.9361, 0.1754, 0.4073]], "relaxed_in": "r²SCAN", "starting_structure": "a guess, made by putting other elements into another crystal's structure, and relaxing or resizing it with learned potentials"}, "values": {"refractive_index_at_long_wavelengths": 2.35, "electronic_permittivity": 5.54, "refractive_index_at_589_nm": 2.44, "refractive_index_at_589_nm_by_polarisation": {"at 34° from c": 2.41, "at 26° from a": 2.44, "along b": 2.47}, "birefringence_at_long_wavelengths": 0.059, "birefringence_at_589_nm": 0.068, "abbe_number": 21, "onset_of_direct_absorption_at_1_per_μm_eV": 4.02, "onset_above_band_gap_eV": 0.26, "onset_of_direct_absorption_at_10_per_μm_eV": 4.36, "direct_absorption_at_589_nm_per_μm": 0, "efficiency_of_an_ideal_solar_cell_0.5_μm_thick_by_direct_absorption_percent": 0.1}, "ground_state": {"method": "r²SCAN", "program": "dft", "energy_above_hull_meV_per_atom": 8, "magnetic_order": "none"}, "notes_on_the_results": {"notes": ["Every transition is moved up by 1.10 eV, which without the coupling would make the least direct gap 3.88 eV, as in HSE06. The coupling narrows r²SCAN's least direct gap by 0.05 eV, to 2.73 eV, which the shift makes 3.83 eV. It narrows r²SCAN's band gap by 0.05 eV, and the same change turns the 3.82 eV in HSE06 into 3.77 eV.", "The polarisations' onsets lie close together: their spread, from where one reaches 1 per μm to where all do, is 0.04 eV.", "Up to 11 eV, the mean ε₂, smoothed by 0.1 eV, has peaks of 8.7 at 5.8 eV and 7.6 at 9.0 eV.", "Without the coupling, by the same functional and shift, absorption would reach 1 per μm at 4.17 eV, which is 0.35 eV above its band gap of 3.82 eV; the spread between polarisations would be 0.22 eV; the index at 589 nm would be 2.40; the Abbe number would be 23.5; a film's efficiency would be 0.0%.", "HSE06's own gap with the coupling is 3.51 eV, where this spectrum takes 3.77.", "The remaining notes are on the crystal's structure and ground state.", "Without spin–orbit coupling, a wide gap in r²SCAN of an oxide of Bi is typically within about 10% of the measured edge of absorption."]}, "run_times": {"this_property": ["r²SCAN single point (38 atoms, 24 k-points): 40 s on 4 vCPUs (AMD EPYC).", "HSE06 single point with band energies (38 atoms, 30 k-points, bands at 8 k-points): 65 s on 32 vCPUs (AMD EPYC).", "r²SCAN+SOC single point with band energies (38 atoms, 24 k-points, with a search for the band edges over many further k-points): 51 s on 16 vCPUs (AMD EPYC).", "r²SCAN+SOC single point with independent-particle optics (38 atoms, 50 k-points, 400-point k-mesh for the optics, 618 bands): 26 min on 16 vCPUs (AMD EPYC).", "r²SCAN single point with independent-particle optics, 2 runs (38 atoms, 309 bands): 78 s (40 k-points, 20-point k-mesh for the optics, k·p interpolation between the k-points) and 4.8 min (50 k-points, 400-point k-mesh for the optics) on 16 vCPUs (AMD EPYC).", "Together these used 9.3 vCPU-hours."]}}